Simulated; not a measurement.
{"formula": "ZrRhSi", "space_group": "P-62m", "property": "optical response and colour of a metal", "method": {"name": "r²SCAN", "program": "dft", "known_error": "In our tests on 21 metals, its reflectance near 633 nm missed the measured one by 4 percentage points in the median, but by 19 to 28 in copper, TiN and AuAl₂, and in an earlier test by 38 in VN."}, "notes": ["The spectrum is that of independent particles, without local fields or spin–orbit coupling. The free electrons' damping isn't calculated, but taken as 0.1 eV. The transitions between bands are smeared by 0.1 eV, and their lifetimes, which would smooth peaks and dips, are left out.", "A reflectance is a flat surface's at normal incidence, and the colour is that of its mirror reflection in daylight. They and ε are means over polarisations. The film is free-standing and has that mean ε, and the sunlight is AM1.5G. The sphere is far smaller than the wavelength, and a value for a range is a mean over photon energy.", "The lowest plasmon is taken as the first energy at which ε₁ rises through zero with an ε₂ under 2, or under 5 if that zero is sharp. The strongest peak of energy loss can lie far higher. Over 8 eV ε₁ often grazes zero, so the plasmon can be many eV wide, and another zero could have counted. Its energy hasn't been tested against measurement."], "caution": "The crystal's structure or ground state is in some doubt; see the notes after the results.", "structure": {"cell": {"a": 6.491, "c": 3.934}, "sites": [["Zr", "3f", 0.4266, 0, 0], ["Rh", "3g", 0.7537, 0, 0.5], ["Si", "1a", 0, 0, 0], ["Si", "2d", "1/3", "2/3", 0.5]], "relaxed_in": "r²SCAN", "starting_structure": "a calculated one from the Alexandria database"}, "values": {"unscreened_plasma_energy_of_free_electrons_eV": 2.7, "least_unscreened_plasma_energy_over_polarisations_eV": 2.25, "polarisation_of_plasmon_and_onset": "along c", "lowest_plasmon_eV": 18.72, "interband_onset_eV": null, "reflectance_percent": {"450 nm": 50, "550 nm": 51, "633 nm": 52, "650 nm": 52}, "permittivity_at_633_nm": {"ε1": 7.7, "ε2": 22}, "interband_ε2": {"0.5 eV": 35, "0.75 eV": 31, "1 eV": 22, "1.25 eV": 25, "1.5 eV": 26, "2 eV": 22, "3 eV": 18, "5 eV": 9.6}, "colour_CIELAB": {"L*": 77, "a*": 0, "b*": 2, "C*": 2}, "sunlight_absorbed_by_an_opaque_piece_percent": 47, "daylight_through_a_10_nm_film_percent": 20, "width_of_hyperbolic_range_eV": 0.0, "absorption_of_a_small_sphere_in_water_um2_per_um3": {"400 to 700 nm": 12, "700 to 1350 nm": 4.1}, "mean_interband_ε2_from_800_to_2500_nm": 28}, "ground_state": {"method": "r²SCAN", "program": "dft", "energy_above_hull_meV_per_atom": 38, "magnetic_order": "none"}, "notes_on_the_results": {"notes": ["The free electrons' plasma energy is 2.70 eV (2.3 across c and 3.4 along c). The plasmon is given for light polarised along c, where the crystal conducts best. That polarisation's ε₁ first rises through zero at 0.88 eV, but with an ε₂ of 26 that is too damped to count as a plasmon. The lowest zero that is sharp, or has little loss, is the plasmon at 18.72 eV.", "For light polarised along c, the ε₂ of the transitions between bands is already over 1 at 0.3 eV, the lowest energy that is looked at, so no onset is given. A clear window, in which it stays under 1 just above the plasmon, is looked for only where the plasmon lies under 5 eV.", "At 633 nm, depending on the polarisation, it reflects 51% across c and 55% along c, a contrast of 4 points.", "The absorption of a small sphere of it in water has no strong, clear peak between 0.5 and 5 eV, but rises to 52 μm² per μm³ by 5 eV. The sphere's plasmon needs ε₁ near −3.5 and a small ε₂.", "From 3.18 eV to 4.02 eV, ε₁ is negative for one polarisation and positive for another, and that is the widest of several such stretches. But to count as hyperbolic it has to be larger in size than ε₂ in both, and no such range is 0.05 eV wide. Within that stretch it comes nearest at 3.48 eV, where ε is −2.6 + 15i across c and 4.8 + 11i along c.", "The remaining notes are on the crystal's structure and ground state.", "The crystal lies 38 meV per atom above another structure of this formula, one built by analogy with a form of ZrIrSi, in space group Pnma."]}, "run_times": {"this_property": ["r²SCAN single point with independent-particle optics (9 atoms, 539 k-points, 125 bands, k·p interpolation between the k-points): 3.0 min on 4 vCPUs (Intel Xeon)."]}}